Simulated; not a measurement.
{"formula": "Na3In(PO4)2", "space_group": "P2_1/c", "property": "relaxed structure and formation energy", "method": {"name": "r²SCAN", "program": "dft", "known_error": "On oxides and halides in our tests, it missed measured formation enthalpies by 0.07 eV per atom and volumes by 1% on average. Its competing phases and elements may have used any of our builds. Put on one zero, their energies agreed within 0.13 meV per atom in nine of ten, but about one magnetic run in fifty ended in another state."}, "notes": ["A learned potential took the relaxation's first steps, and DFT finished it. No distortion of lower symmetry was looked for, except any that an order of spins or orbitals brings, so the crystal may be unstable against one.", "The hull is built from a list of measured and predicted phases of these elements, in the same method. Most of those were relaxed by a learned potential and then loosely by DFT, which in a few left the potential's cell as it was.", "A label such as Na1 counts that element's sites, in the structure's order.", "The formation energy is relative to bcc Na, tetragonal In, black P (measured enthalpies usually start from red P or else from white P, which lies higher) and O₂ molecules.", "The gap in r²SCAN is typically 20 to 30% too narrow, by our tests."], "structure": {"cell": {"a": 5.135, "b": 18.251, "c": 8.596, "beta": 124.58}, "sites": [["Na", "4e", 0.0526, 0.0494, 0.2938], ["Na", "4e", 0.3077, 0.6261, 0.0175], ["Na", "4e", 0.3979, 0.1929, 0.6983], ["In", "4e", 0.2035, 0.1278, 0.9869], ["P", "4e", 0.0836, 0.7137, 0.2815], ["P", "4e", 0.4864, 0.5364, 0.7159], ["O", "4e", 0.0189, 0.6715, 0.1119], ["O", "4e", 0.0815, 0.7018, 0.7519], ["O", "4e", 0.1767, 0.1944, 0.1851], ["O", "4e", 0.1803, 0.567, 0.5396], ["O", "4e", 0.2239, 0.0641, 0.7823], ["O", "4e", 0.4162, 0.6971, 0.4613], ["O", "4e", 0.4802, 0.0618, 0.6064], ["O", "4e", 0.4922, 0.049, 0.2122]], "relaxed_in": "r²SCAN", "before_relaxation": {"source": "a measured one from the Crystallography Open Database", "space_group": "P2_1/c", "cell": {"a": 5.141, "b": 18.197, "c": 8.621, "beta": 124.21}, "sites": [["Na", "4e", 0.0541, 0.0494, 0.2929], ["Na", "4e", 0.3073, 0.6252, 0.0153], ["Na", "4e", 0.3958, 0.1939, 0.6967], ["In", "4e", 0.2037, 0.128, 0.9873], ["P", "4e", 0.0863, 0.714, 0.2812], ["P", "4e", 0.4865, 0.5363, 0.7155], ["O", "4e", 0.0236, 0.6718, 0.1133], ["O", "4e", 0.0772, 0.7012, 0.7503], ["O", "4e", 0.1693, 0.1937, 0.1827], ["O", "4e", 0.1824, 0.5677, 0.5437], ["O", "4e", 0.2288, 0.0641, 0.7878], ["O", "4e", 0.4184, 0.6985, 0.4579], ["O", "4e", 0.475, 0.0612, 0.6064], ["O", "4e", 0.4856, 0.049, 0.2086]]}}, "values": {"formation_energy_eV_per_atom": -2.376, "energy_above_hull_meV_per_atom": 0, "cohesive_energy_eV_per_atom": 4.88, "band_gap_eV": 4.36, "gap_is_direct": false, "least_direct_gap_eV": 4.49, "density_g_per_cm3": 3.74, "volume_Å3_per_atom": 11.84, "magnetic_order": "none", "dimensions_of_bonding": 3, "is_polar": false, "nearest_neighbours_Å": {"P–O": 1.51, "In–O": 2.15, "Na–O": 2.22}, "neighbours": {"Na1": "7 O at 2.32 to 2.88 Å [1 more O at 2.99 Å]", "Na2": "6 O (4 at 2.22 to 2.39 and 2 at 2.72 Å)", "Na3": "8 O at 2.32 to 2.88 Å [1 more O at 3.08 Å]", "In": "6 O (1 at 2.15, 3 at 2.16 and 2 at 2.18 Å) [InO₆ octahedron, angles 83 to 98°]", "P1 and P2": "4 O at 1.51 to 1.56 Å", "O1": "1 P at 1.51 Å and 3 Na (1 at 2.22, 1 at 2.32 and 1 at 2.47 Å)", "O2 and O8": "1 P at 1.56 Å, 1 In at 2.18 Å and 3 Na at 2.34 to 2.73 Å", "O3 and O6": "1 P at 1.55 to 1.56 Å, 1 In at 2.15 to 2.16 Å and 2 Na (1 at 2.32 to 2.51 and 1 at 2.72 to 2.88 Å)", "O4": "1 P at 1.54 Å, 1 In at 2.16 Å (P–O–In 131°) and 1 Na at 2.42 Å", "O5": "1 P at 1.56 Å, 1 In at 2.16 Å and 3 Na (1 at 2.38, 1 at 2.72 and 1 at 2.75 Å)", "O7": "1 P at 1.51 Å and 4 Na (2 at 2.24 to 2.32 and 2 at 2.63 to 2.88 Å)"}, "shortest_distances_of_other_pairs_Å": {"Na–P": 2.93, "Na–Na": 3.06, "Na–In": 3.37}, "lowest_mixture_of_other_formulas": [{"formula": "Na3In2(PO4)3", "space_group": "C2/c", "share_of_atoms": 0.714, "formation_energy_eV_per_atom": -2.359, "structure_is_from": "the Materials Project"}, {"formula": "Na3PO4", "space_group": "P-42_1c", "share_of_atoms": 0.286, "formation_energy_eV_per_atom": -2.371, "structure_is_from": "the Materials Project"}], "energy_above_that_mixture_meV_per_atom": -14}, "measured": ["Measured at 293 K: a = 5.141 Å, b = 18.197 Å, c = 8.621 Å and β = 124.21° (Lii, European Journal of Solid State and Inorganic Chemistry 33, 519, 1996; COD 4030816). The relaxed volume is 0.6% smaller. In the measured cell, the relaxed fractional coordinates put every atom within 0.05 Å of its measured place.", "Measured: volume 11.91 Å³/atom (293 K, diffraction)."], "notes_on_the_results": {"notes": ["Through its 7 O, Na1 shares edges with 5 Na, 1 In and 2 P, and corners with 4 Na, 2 In and 3 P. Through its 6 O, Na2 shares a face with 1 Na, edges with 4 Na and 2 In, and corners with 1 Na (Na–O–Na 100°) and 6 P. Through its 8 O, Na3 shares faces with 1 Na and 1 In, edges with 2 Na, 1 In and 3 P, and corners with 7 Na, 1 In and 2 P. Through its 6 O, In shares a face with 1 Na, edges with 4 Na, and corners with 3 Na and 6 P. Through its 4 O, P1 shares edges with 2 Na, and corners with 6 Na and 3 In. Through its 4 O, P2 shares edges with 3 Na, and corners with 5 Na and 3 In.", "Another structure of this formula, one from the Materials Project in space group C2/m, is level with the crystal, and has nearly the same volume.", "The relaxed crystal is itself among the listed phases, one from the Materials Project, and the Materials Project or the COD lists a sample in its space group.", "No moments survive from a start with parallel spins.", "The band gap is indirect, from the zone-boundary point k = (0.5, 0, −0.5) to Γ. The least direct gap lies at Γ. Here k is in the reciprocal axes of the conventional cell."]}, "run_times": {"relaxation_and_ground_state": ["The learned potential PET-MAD, first guess at the structure, which DFT may not use (56 atoms): 16 s on 4 vCPUs (AMD EPYC).", "r²SCAN single point, 2 runs (56 atoms): 18 s (16 k-points, spin-polarised) and 31 s (72 k-points) on 16 vCPUs (AMD EPYC).", "r²SCAN relaxation (56 atoms, 16 k-points, 6 steps): 16 s on 16 vCPUs (Intel Xeon).", "r²SCAN single point with band energies, 2 runs (56 atoms, 16 k-points): 13 s (bands at 10 k-points) and 29 s (bands at 44 k-points) on 16 vCPUs.", "Together these used 30 vCPU-minutes."]}}